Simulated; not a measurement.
{"formula": "Mg3Ag5", "space_group": "Cmmm", "property": "Bader charges", "method": {"name": "r²SCAN, with Bader's analysis of the density", "program": "our DFT code", "known_error": "In our tests on over 100 crystals, our DFT code's and VASP's mean charges of an element differed by 0.01 e in the median, and by about 0.3 e at most, in perchlorates, where our DFT code's match a calculation with all the electrons."}, "notes": ["Sites are numbered by element in the order of the structure's list, and are given only where an element's atoms differ by 0.05 e or more.", "A Bader charge is not an oxidation state: in a salt it's usually smaller, and in an alloy it also counts how the atoms share the space.", "Our own script averages the atoms' charges, and gives any maximum of the density on a bond between two like atoms of a non-metal or metalloid to those atoms.", "Electrons between the atoms, as in an electride, count as an atom's unless the density has a maximum there."], "structure": {"cell": {"a": 7.235, "b": 8.831, "c": 4.444}, "sites": [["Mg", "2a", 0, 0, 0], ["Mg", "4j", 0, 0.2684, 0.5], ["Ag", "2b", 0.5, 0, 0], ["Ag", "4e", 0.25, 0.25, 0], ["Ag", "4h", 0.2302, 0, 0.5]], "relaxed_in": "r²SCAN", "starting_structure": "a calculated one, made by putting other elements into a structure from the Materials Project or the Crystallography Open Database and relaxing it with the learned potential PET-OMat"}, "values": {"mean_charges_e": {"Mg": 1.56, "Ag": -0.93}, "charges_of_unlike_sites_e": {"Ag1": -0.42, "Ag2": -1.02, "Ag3": -1.1}, "mean_basin_volumes_Å3": {"Mg": 6.2, "Ag": 24.7}}, "ground_state": {"method": "r²SCAN", "program": "our DFT code", "energy_above_hull_meV_per_atom": 18, "magnetic_order": "none"}, "notes_on_the_results": {"notes": ["The remaining notes are on the crystal's structure and ground state.", "Another structure of this formula, one from OQMD in space group P4/mmm, lies 5 meV per atom below the crystal."]}, "run_times": {"this_property": ["Our DFT code, r²SCAN single point with Bader charges (8 atoms, 588 k-points): 23 s on 4 vCPUs (AMD EPYC)."]}}